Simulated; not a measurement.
{"formula": "Sc2Mo4Cu3C3", "space_group": "C2/c", "property": "plasma frequency and Fermi velocity", "method": {"name": "r²SCAN", "program": "The DFT code and BoltzTraP2 26.3.1", "known_error": "In our tests on 28 metals, its plasma frequencies missed the measured ones by 13% in the median and were mostly too high, most of all in the magnets Fe and FeSn, at 1.7 and 2.6 times the measured."}, "notes": ["BoltzTraP2 interpolated the bands from 1469 irreducible k-points. The sums over the Fermi surface are at 300 K, without spin–orbit coupling. The plasma frequency is Drude's, unscreened. All electrons are taken to have one mean free path λ, which isn't calculated. Correlations that make electrons heavier are left out."], "values": {"plasma_frequency_eV": 2.37, "rms_fermi_velocity_1e5_m_per_s": 2.4, "resistivity_times_mean_free_path_1e-16_ohm_m2": 22.7, "lowest_plasma_frequency_eV": 1.79, "highest_plasma_frequency_eV": 2.67, "resistivity_times_mean_free_path_along_best_axis_1e-16_ohm_m2": 17.9, "resistivity_times_mean_free_path_along_worst_axis_1e-16_ohm_m2": 37.8}, "structure": {"cell": {"a": 9.183, "b": 5.312, "c": 13.563, "beta": 103.91}, "sites": [["Sc", "8f", 0.0395, 0.0813, 0.8839], ["Mo", "8f", 0.1116, 0.4038, 0.0821], ["Mo", "8f", 0.2276, 0.4215, 0.4178], ["Cu", "4e", 0, 0.4226, 0.25], ["Cu", "8f", 0.2434, 0.1552, 0.2526], ["C", "4c", 0.25, 0.25, 0], ["C", "8f", 0.0844, 0.2529, 0.4999]], "relaxed_in": "r²SCAN", "starting_structure": "a calculated one from the Open Quantum Materials Database"}, "ground_state": {"method": "r²SCAN", "program": "dft", "energy_above_hull_meV_per_atom": 80, "magnetic_order": "none"}, "notes_on_the_results": {"notes": ["The plasma frequency is 2.67 eV at 2° from a, 2.55 along b and 1.79 at 2° from the normal to the ab plane, with a root mean square of 2.37. On their own k-mesh, these sums have 0.50 states per eV and atom at the Fermi level.", "The resistivity times λ is 17.9 × 10⁻¹⁶ Ω m² at 3° from a, 20.0 along b and 37.8 at 3° from the normal to the ab plane, with a harmonic mean of 22.7."]}, "run_times": {"this_property": ["r²SCAN single point with band energies, 9 runs (24 atoms, 160 k-points): from 17 s (bands at 70 k-points) to 2.1 min (bands at 320 k-points) on 16 vCPUs, summing to 13 min.", "BoltzTraP2, band interpolation and Boltzmann transport, 4 runs (24 atoms): from 3 s (13 bands, 468 irreducible k-points) to 10 s (13 bands, 1,469 irreducible k-points) on 4 vCPUs (Intel Xeon), summing to 24 s.", "Together these used 3.5 vCPU-hours."]}}